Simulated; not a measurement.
{"formula": "ScAlN2", "space_group": "Pmc2_1", "property": "point defect", "of": {"defect": "N vacancy", "site": ["N", "2a", 0, 0.1831, 0.5643]}, "method": {"name": "HSE06 supercell at one k-point, with the atoms held where r²SCAN left them after a search in PBEsol, and corrected for its size", "program": "VASP 6.6.1, with our DFT code for the band gap and the permittivities, and pydefect 0.10.1 for the correction", "known_error": "Seven anion vacancies' levels were 0.5 eV from measured ones on average."}, "notes": ["The remaining notes are on the crystal's structure and ground state.", "The gap in r²SCAN is typically 20 to 30% too narrow, by our tests."], "caution": "Some of these results are doubtful; see the notes after them.", "values": {"host_band_gap_eV": 4.22, "stable_charges": [3, 2, 1, 0, -1], "transition_levels": [{"charges": "+3/+2", "above_valence_band_eV": 0.76, "below_conduction_band_eV": 3.47}, {"charges": "+2/+1", "above_valence_band_eV": 1.3, "below_conduction_band_eV": 2.92}, {"charges": "+1/0", "above_valence_band_eV": 2.87, "below_conduction_band_eV": 1.36}, {"charges": "0/-1", "above_valence_band_eV": 3.18, "below_conduction_band_eV": 1.04}]}, "structure": {"cell": {"a": 3.323, "b": 5.904, "c": 4.952}, "sites": [["Sc", "2a", 0, 0.1755, 0], ["Al", "2b", 0.5, 0.3403, 0.4814], ["N", "2a", 0, 0.1831, 0.5643], ["N", "2b", 0.5, 0.3594, 0.1015]], "relaxed_in": "r²SCAN", "starting_structure": "an ordered model of a disordered alloy, made by putting other elements into a structure from the Materials Project or the Crystallography Open Database and relaxing it with the learned potential PET-OMat"}, "ground_state": {"method": "r²SCAN", "program": "our DFT code", "energy_above_hull_meV_per_atom": 197, "magnetic_order": "none"}, "notes_on_the_results": {"notes": ["Charges from +3 to −3 were calculated, in a supercell of 64 atoms whose images lie 9.9 Å apart. There, at one mean-value k-point, away from Γ, VASP relaxed 16 defect structures with PBEsol, and then, with r²SCAN, the best at each charge that the defect held. A relaxation stops, often at its first step in the second functional, once it is predicted to gain under 4 meV more in the first or 8 meV in the second, and that gain is counted. One that runs out of steps may have up to 50 meV left. The size correction (after Kumagai and Oba) uses a static permittivity of 9.8 to 15.4 by axis. Of two sites it is on the one that is lowest at a charge of +3, by 0.38 eV in PBEsol. Its other charges were started only there, and on another site its levels may differ.", "VASP then ran HSE06 on seven of the defect's structures and on the perfect cell, with the atoms held. Those are the states that were stable in r²SCAN or might become so, and the hybrid hasn't tested any other charge. The valence-band top is the perfect cell's highest level, moved by r²SCAN's step from its k-point to the true top, and the gap of 4.2 eV is HSE06's by our DFT code.", "As the Fermi level rises through the gap, the defect's charge goes from +3 to +2, then +1, then 0, then −1. (+3/+2) lies 0.76 eV above the valence-band top and 3.47 eV below the conduction-band bottom. (+2/+1) lies 1.30 eV above the valence-band top and 2.92 eV below the conduction-band bottom. (+1/0) lies 2.87 eV above the valence-band top and 1.36 eV below the conduction-band bottom. (0/−1) lies 3.18 eV above the valence-band top and 1.04 eV below the conduction-band bottom.", "Counting from the valence-band top, the study from r²SCAN's energies, in the same gap, has (+3/+2) at 0.72 eV; (+2/+1) at 1.33 eV; (+1/0) at 2.80 eV; (0/−1) at 3.19 eV; (−1/−2) at 4.10 eV.", "At a charge of +3, its 2 nearest Al (at first 1.95 Å away) move about 0.5 Å outwards, and its 2 nearest Sc (at first 2.15 Å away) move by 0.1 to 0.4 Å outwards. At a charge of +2, with one unpaired electron and 39% of the atoms' spin on two Sc, its 2 nearest Al (at first 1.95 Å away) move about 0.3 Å outwards, and its 2 nearest Sc (at first 2.15 Å away) move by up to 0.3 Å outwards. At a charge of +1, its 2 nearest Al (at first 1.95 Å away) move about 0.1 Å outwards, and its 2 nearest Sc (at first 2.15 Å away) move by up to 0.2 Å outwards. At a charge of 0, with one unpaired electron and 42% of the atoms' spin on two Sc, its 2 nearest Al (at first 1.95 Å away) move about 0.05 Å outwards, and its 2 nearest Sc (at first 2.15 Å away) move by under 0.05 Å on average. At a charge of −1, its 2 nearest Al (at first 1.95 Å away) move about 0.05 Å outwards, and its 2 nearest Sc (at first 2.15 Å away) move about 0.1 Å inwards.", "HSE06 often makes so wide a gap too narrow, by a few tenths of an eV or, in the widest, by over 2 eV, so levels may lie further from one edge or both than is given, and one just inside the true gap may be missed.", "The remaining notes are on the crystal's structure and ground state.", "Another structure of this formula, one from the Materials Project in space group Pna2_1, lies 20 meV per atom below the crystal."]}, "run_times": {"this_property": ["Our DFT code, r²SCAN single point (8 atoms, 90 k-points): 6 s on 4 vCPUs (Intel Xeon).", "Our DFT code, HSE06 single point with band energies (8 atoms, 64 k-points, bands at 2 k-points): 16 s on 16 vCPUs (AMD EPYC).", "Our DFT code, r²SCAN single point with band energies (8 atoms, 250 k-points, bands at 4 k-points): 10 s on 4 vCPUs (Intel Xeon).", "Our DFT code, r²SCAN DFPT Γ-point phonons, permittivity and Born charges with their ground state (8 atoms, 90 k-points, further k-points of its own for the field's response): 10 s on 16 vCPUs (AMD EPYC).", "pydefect, finite-size charge corrections, 25 runs: 2 to 3 s each on 4 vCPUs, summing to 61 s.", "Its runs, timed or not, include those on the perfect crystal, and the semilocal search for the defect's structures."]}}